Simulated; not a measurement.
{"formula": "NaCr2RhO8", "space_group": "C2/m", "property": "refractive index and optical absorption", "method": {"name": "r²SCAN by independent particles, moved to HSE06's gap, without excitons, local fields, phonons or spin–orbit coupling", "program": "dft", "known_error": "In our tests on 54 crystals with direct gaps over 1.2 eV, it missed the refractive index measured below the gap by 3% on average, while Abbe numbers were about a quarter too high, and absorption near the edge was often only half the measured."}, "notes": ["The onsets share the error of HSE06's gap. In our tests on eight compounds of Cr, Fe, Co or Ni without moments, HSE06's gap was always wider than the measured one, by 0.5 to 2.3 eV, about as much as it lay above plain r²SCAN's.", "Coordinates of k are in the reciprocal axes of the conventional cell."], "caution": "The crystal's structure or ground state is in some doubt; see the notes after the results.", "values": {"refractive_index_at_long_wavelengths": 2.45, "electronic_permittivity": 5.99, "refractive_index_at_589_nm": 2.82, "refractive_index_at_589_nm_by_polarisation": {"at 11° from c": 2.5, "along b": 2.83, "at 12° from a": 3.1}, "birefringence_at_long_wavelengths": 0.226, "birefringence_at_589_nm": 0.606, "abbe_number": null, "onset_of_direct_absorption_at_1_per_μm_eV": 2.32, "onset_above_band_gap_eV": 0.21, "onset_of_direct_absorption_at_10_per_μm_eV": 2.41, "direct_absorption_at_589_nm_per_μm": 0, "efficiency_of_an_ideal_solar_cell_0.5_μm_thick_by_direct_absorption_percent": 14.3}, "structure": {"cell": {"a": 8.412, "b": 5.505, "c": 6.837, "beta": 90.74}, "sites": [["Na", "2a", 0, 0, 0], ["Cr", "4i", 0.3619, 0, 0.724], ["Rh", "2c", 0, 0, 0.5], ["O", "4i", 0.2302, 0, 0.5447], ["O", "4i", 0.2794, 0, 0.9312], ["O", "8j", 0.0235, 0.2484, 0.2896]], "relaxed_in": "r²SCAN", "starting_structure": "a calculated one from the Open Quantum Materials Database"}, "ground_state": {"method": "r²SCAN", "program": "dft", "energy_above_hull_meV_per_atom": 0, "magnetic_order": "none"}, "notes_on_the_results": {"notes": ["Every transition is moved up by 1.12 eV, which makes the least direct gap 2.32 eV, as in HSE06. The band gap in HSE06 is 2.10 eV, and without phonons nothing is absorbed between the two.", "The transition across r²SCAN's least direct gap, at a point near k = (0.49, 0, 0.17), is weak: its Kane energy 2|p|²/m is 0.41 eV, as a mean over polarisations. No transition at that point up to 3.0 eV higher has a mean Kane energy of 1 eV. But absorption is strong just above that gap, so the transition across the least direct gap doesn't describe the edge.", "Some polarisation reaches 1 per μm at 2.32 eV, and at 2.52 eV all of them do, a spread of 0.20 eV. The first polarisation lies at 12° from a and the last at 10° from c, 89° apart.", "Up to 9 eV, the mean ε₂, smoothed by 0.1 eV, has 5 peaks, of which the lowest in energy and the most prominent are 7.5 at 3.1 eV, 8.8 at 5.2 eV, 5.1 at 6.9 eV and 5.0 at 8.1 eV.", "The mean index rises by 0.2555 from 656 to 486 nm, for an Abbe number of 7.1, which doesn't count, since the crystal absorbs at or near those wavelengths.", "Sunlight (AM1.5G) offers 12.4 mA/cm² above the band gap of 2.10 eV, of which a film 500 nm thick on a mirror, with no reflection at its front, absorbs 8.7 by direct transitions. With only the radiative loss of a perfect absorber with that gap, a film's efficiency would be 14.3%.", "The remaining notes are on the crystal's structure and ground state.", "In our tests on compounds of Rh, Ir, Pd, Pt or Au with oxygen or a halogen, so narrow a gap in r²SCAN was typically 45 to 65% narrower than HSE06's, which may itself be too wide."]}, "run_times": {"this_property": ["HSE06 single point with band energies (12 atoms, 108 k-points, bands at 8 k-points): 23 s on 16 vCPUs (Intel Xeon).", "r²SCAN single point with independent-particle optics (12 atoms, 200 k-points, 100-point k-mesh for the optics, 102 bands, k·p interpolation between the k-points): 69 s on 4 vCPUs (Intel Xeon).", "r²SCAN single point with independent-particle optics (12 atoms, 200 k-points, 1 k-point for the optics, 31 empty bands): 50 s on 4 vCPUs (Intel Xeon).", "Together these used 14 vCPU-minutes."]}}